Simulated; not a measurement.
{"formula": "LaAuSe2", "space_group": "Pbcm", "property": "effective masses", "method": {"name": "r²SCAN+rVV10 without spin–orbit coupling or phonons, as the bare bands' conductivity masses, averaged over each edge's carriers at 300 K", "program": "The DFT code and BoltzTraP2 26.3.1", "known_error": "In our tests against HSE06 with spin–orbit coupling, r²SCAN's mean masses were 8% off for the electrons of 12 semiconductors and 13% off for the holes of nine, which were mostly too light."}, "notes": ["A carrier's mass is the harmonic mean over directions.", "The distance to the next band is the least at one k-point, among the states within 0.1 eV of the edge.", "Spin–orbit coupling on its heavy atoms can change the masses markedly.", "Coordinates of k are in the reciprocal axes of the conventional cell.", "The remaining notes are on the crystal's structure and ground state.", "The gap in r²SCAN+rVV10 is typically 20 to 30% too narrow, by our tests."], "values": {"electron_mass_mₑ": 0.32, "electron_masses_by_direction_mₑ": {"along c": 0.17, "along b": 0.4, "along a": 1.2}, "electron_density_of_states_mass_mₑ": 0.84, "effective_density_of_conduction_states_at_300_K_per_cm3": 1.9e+19, "conduction_bottom_at": "near k = (0, 0, 0.46)", "distance_to_the_next_conduction_band_eV": 0.0, "hole_mass_mₑ": 0.98, "hole_masses_by_direction_mₑ": {"along a": 0.55, "along c": 1.2, "along b": 2.3}, "hole_density_of_states_mass_mₑ": 1.4, "effective_density_of_valence_states_at_300_K_per_cm3": 3.9e+19, "valence_top_at": "zone-boundary point k = (0.5, 0, 0)", "distance_to_the_next_valence_band_eV": 0.1}, "structure": {"cell": {"a": 6.462, "b": 7.595, "c": 8.062}, "sites": [["La", "4d", 0.1686, 0.0393, 0.25], ["Au", "4c", 0.4946, 0.25, 0], ["Se", "4c", 0.9161, 0.25, 0], ["Se", "4d", 0.3746, 0.4167, 0.25]], "relaxed_in": "r²SCAN+rVV10", "starting_structure": "a calculated one from the Alexandria database"}, "ground_state": {"method": "r²SCAN+rVV10", "program": "dft", "energy_above_hull_meV_per_atom": 52, "magnetic_order": "none"}, "run_times": {"this_property": ["r²SCAN+rVV10 single point with band energies, 6 runs (16 atoms, 24 k-points): from 13 s (bands at 36 k-points) to 42 s (bands at 320 k-points) on 16 vCPUs (AMD EPYC), summing to 3.0 min.", "r²SCAN+rVV10 single point with band energies (16 atoms, 24 k-points, bands at 2 k-points): 14 s on 4 vCPUs (AMD EPYC).", "BoltzTraP2, band interpolation and Boltzmann transport (16 atoms, 6 bands, 710 irreducible k-points): 22 s on 4 vCPUs (AMD EPYC).", "Together these used 51 vCPU-minutes."]}}